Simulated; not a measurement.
{"formula": "HfWMn", "space_group": "Imma", "property": "magnetic ground state among collinear orders", "method": {"name": "r²SCAN", "program": "dft", "known_error": "On metals of V to Ni other than oxides and halides in our tests, it told rightly whether a magnet has a net moment or is an antiferromagnet in 82 of 96, made strong magnets' net moments 14% too large on average, and gave moments to 13 of 22 that have no magnetic order. Its competing phases and elements may have used any of our builds. Put on one zero, their energies agreed within 0.13 meV per atom in nine of ten, but about one magnetic run in fifty ended in another state."}, "notes": ["The moments are spins alone, and a site's is that within a sphere whose radius is about 0.4 of its atom's shortest bond.", "The values with spin–orbit coupling rest on a further run, with no atom moved and the spins started along c. All the others leave it out.", "Plain r²SCAN's moments in the antiferromagnetic metals that we tested were about right where the measured ones are large, but 1 to 2 μB too high where those are about 2 μB or less. Plain r²SCAN also gives moments, small or large, to many metals that have no magnetic order."], "caution": "Some of these results are doubtful; see the notes after them.", "values": {"magnetic_order": "antiferromagnetic", "kind_of_order_is_decided_in_this_method": true, "net_moment_μB_per_formula_unit": 0.0, "site_moments_μB": {"Hf": [0.13, -0.13], "Mn": [2.25, -2.25]}, "with_spin_orbit": {"sizes_of_spin_moments_μB": {"Mn": 2.25}}, "without_it_on_the_same_k_points": {"sizes_of_spin_moments_μB": {"Mn": 2.25}}, "list_of_orders": [{"order": "the ground state's order (spins opposed in none of the Mn–Mn pairs at 2.62 Å, all at 4.47 Å and 4/5 at 5.18 Å)", "energy_meV_per_magnetic_atom": -50}, {"order": "parallel spins", "energy_meV_per_magnetic_atom": 0}, {"order": "spins opposed in none of the Mn–Mn pairs at 2.62 Å, half at 4.47 Å and 3/5 at 5.18 Å", "energy_meV_per_magnetic_atom": 31}, {"order": "spins opposed in half of the Mn–Mn pairs at 2.62 Å, half at 4.47 Å and 2/5 at 5.18 Å", "energy_meV_per_magnetic_atom": 41}, {"order": "spins opposed in all of the Mn–Mn pairs at 2.62 Å, none at 4.47 Å and 4/5 at 5.18 Å", "energy_meV_per_magnetic_atom": 66}]}, "structure": {"cell": {"a": 5.226, "b": 5.178, "c": 7.305}, "sites": [["Hf", "4e", 0, 0.25, 0.624], ["W", "4a", 0, 0, 0], ["Mn", "4c", 0.25, 0.25, 0.25]], "relaxed_in": "r²SCAN", "starting_structure": "a calculated one from the Alexandria database"}, "ground_state": {"method": "r²SCAN", "program": "dft", "energy_above_hull_meV_per_atom": 64}, "notes_on_the_results": {"notes": ["By their coarse meshes of k-points, the list's energies can be several meV off.", "Spins are parallel out to 2.61 Å, and opposed in all of the Mn–Mn pairs at 4.48 Å and in 4/5 at 5.18 Å. The spins form alternating (001) layers, 3.7 Å apart.", "This is the lowest state found from 16 collinear starts. The list's distances and energies, per Mn, are from rougher runs with fewer k-points, on the structure relaxed from parallel spins. With the two compared states relaxed and with the full k-points, this state lies 52 meV per Mn below parallel spins. The list leaves out further states, from +91 up."]}}